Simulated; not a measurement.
{"formula": "Y4ScS4", "space_group": "I4/m", "property": "relaxed structure and formation energy", "method": {"name": "r²SCAN", "program": "dft", "known_error": "On compounds other than oxides and halides in our tests, it missed measured formation enthalpies by 0.06 eV per atom and volumes by 1.6% on average. Its competing phases and elements may have used any of our builds. Put on one zero, their energies agreed within 0.13 meV per atom in nine of ten, but about one magnetic run in fifty ended in another state."}, "notes": ["A learned potential took the relaxation's first steps, and DFT finished it. No distortion of lower symmetry was looked for, except any that an order of spins or orbitals brings, so the crystal may be unstable against one.", "The hull is built from a list of measured and predicted phases of these elements, in the same method. Most of those were relaxed by a learned potential and then loosely by DFT, which in a few left the potential's cell as it was.", "In our tests the cohesive energies of 22 transition metals missed by 0.4 eV per atom on average, and a compound carries its elements' errors in proportion.", "The states at the Fermi level are averaged over about 0.1 eV.", "The formation energy is relative to hcp Y (ferromagnetic in r²SCAN, unlike the real metal; the moments lower that metal by about 40 meV per Y atom), hcp Sc (ferromagnetic in r²SCAN, unlike the real metal; the moments lower that metal by about 40 meV per Sc atom) and orthorhombic S₈.", "Our list of phases has no other structure of this formula, so none was compared."], "values": {"formation_energy_eV_per_atom": -1.964, "energy_above_hull_meV_per_atom": 48, "cohesive_energy_eV_per_atom": 5.56, "band_gap_eV": 0.0, "states_at_fermi_level_per_eV_per_atom": 0.63, "unenhanced_sommerfeld_coefficient_mJ_per_K2_per_mol_of_atoms": 1.48, "density_g_per_cm3": 4.42, "volume_Å3_per_atom": 22.1, "magnetic_order": "none", "dimensions_of_bonding": 3, "is_polar": false, "nearest_neighbours_Å": {"Sc–S": 2.62, "Y–S": 2.69}, "neighbours": {"Y": "5 S at 2.69 to 2.76 Å [YS₅ square pyramid]", "Sc": "4 S at 2.62 Å [ScS₄ square]", "S": "1 Sc at 2.62 Å and 5 Y at 2.69 to 2.76 Å"}, "shortest_distances_of_other_pairs_Å": {"Y–Y": 3.78, "Y–Sc": 3.83}, "lowest_mixture_of_other_formulas": [{"formula": "YS", "space_group": "Fm-3m", "share_of_atoms": 0.889, "formation_energy_eV_per_atom": -2.264, "structure_is_from": "the Materials Project"}, {"formula": "Sc", "share_of_atoms": 0.111}], "energy_above_that_mixture_meV_per_atom": 48}, "structure": {"cell": {"a": 8.514, "c": 5.487}, "sites": [["Y", "8h", 0.2016, 0.4015, 0], ["Sc", "2a", 0, 0, 0], ["S", "8h", 0.0953, 0.7072, 0]], "relaxed_in": "r²SCAN", "before_relaxation": {"source": "a calculated one from the Alexandria database", "space_group": "I4/m", "cell": {"a": 8.53, "c": 5.505}, "sites": [["Y", "8h", 0.2018, 0.4016, 0], ["Sc", "2a", 0, 0, 0], ["S", "8h", 0.0953, 0.7074, 0]]}}, "notes_on_the_results": {"notes": ["Through its 5 S, Y shares edges with 7 Y and 1 Sc, and corners with 6 Y (Y–S–Y 87 to 178°) and 3 Sc. Through its 4 S, Sc shares edges with 4 Y, and corners with 12 Y.", "No lower state came from starting with parallel or opposed spins."]}, "run_times": {"relaxation_and_ground_state": ["The learned potential PET-MAD, first guess at the structure, which DFT may not use (9 atoms): 15 s on 4 vCPUs (AMD EPYC).", "r²SCAN single point, 7 runs (9 atoms): from 8 s (160 k-points, light settings) to 16 s (500 k-points) on 4 vCPUs (AMD EPYC), summing to 82 s.", "r²SCAN single point, 3 runs (18 atoms, spin-polarised, light settings): from 9 s (80 k-points) to 21 s (96 k-points) on 16 vCPUs (AMD EPYC), summing to 44 s.", "r²SCAN relaxation (9 atoms, 180 k-points, 5 steps): 10 s on 16 vCPUs (AMD EPYC).", "r²SCAN single point with band energies (9 atoms, 256 k-points, bands at 191 k-points): 8 s on 16 vCPUs (AMD EPYC).", "Together these used 23 vCPU-minutes."]}}